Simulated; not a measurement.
{"formula": "Pu5Ru3", "space_group": "I4/mcm", "property": "electric field gradients and quadrupole couplings", "method": {"name": "r²SCAN", "program": "dft", "known_error": "In our tests on 74 crystals, none a known magnet or with a U, 83 quadrupole couplings lay typically 10% from the measured ones, but small ones can be far off, and in four salts with nearly degenerate d orbitals Fe's Mössbauer splittings were mostly 1.6 to 3 times too large."}, "notes": ["The gradients are for atoms at rest. Vzz is the tensor's principal value of largest size. A coupling is the size of eQVzz/h, for the isotope's tabulated quadrupole moment Q (Stone, IAEA, INDC(NDS)-0833, 2021). A site's number counts its element's sites in the structure's order.", "Spin–orbit coupling is left out, which can move the gradients at and beside Pu. In our tests it moved some heavy elements' by next to nothing, and Bi's in Bi₂Se₃ by over half.", "The gradients are those of the magnetic state, whose order, uneven filling of the orbitals or slight distortion can give a site a gradient or an asymmetry that the structure's symmetry forbids. Where it makes a site's atoms differ, the largest is given. An NQR line leaves out the hyperfine field of that order, which would split it.", "The remaining notes are on the crystal's structure and ground state.", "A partly filled 5f shell has several states in r²SCAN, and a calculation can end in one that is up to 0.1 eV per atom above the lowest, with another gap and another ranking of the magnetic orders. In our tests, r²SCAN's volumes for metals with moments on plutonium ran from 6% too small to 10% too large.", "The ground state's moments on plutonium are the spins alone, without the orbital moments that spin–orbit coupling brings. The real moments on plutonium, and their order, may be quite different, and in many such metals they vanish.", "DFT can miss strong correlation in the 5f bands of plutonium, so the real states at the Fermi level may be quite different.", "r²SCAN can give a metal moments that are too large, or that the real one lacks, and can choose the wrong order."], "caution": "Some of these results are doubtful; see the notes after them.", "values": {"sites": {"Pu1": {"Vzz_1e21_V_per_m2": null}, "Pu2": {"Vzz_1e21_V_per_m2": null}, "Ru1": {"Vzz_1e21_V_per_m2": -11.2, "asymmetry": 0.0, "Vzz_axis": "along c (towards a neighbouring Ru)", "isotope": "101Ru", "quadrupole_coupling_size_MHz": 125, "highest_NQR_line_MHz": 37.5}, "Ru2": {"Vzz_1e21_V_per_m2": -10.3, "asymmetry": 0.58, "Vzz_axis": "along c", "isotope": "101Ru", "quadrupole_coupling_size_MHz": 114, "highest_NQR_line_MHz": 32.4}}}, "structure": {"cell": {"a": 10.71, "c": 6.111}, "sites": [["Pu", "4b", 0, 0.5, 0.25], ["Pu", "16k", 0.086, 0.2136, 0], ["Ru", "4a", 0, 0, 0.25], ["Ru", "8h", 0.1572, 0.6572, 0]], "relaxed_in": "r²SCAN", "starting_structure": "a measured one from the Crystallography Open Database"}, "ground_state": {"method": "r²SCAN", "program": "dft", "energy_above_hull_meV_per_atom": 3, "magnetic_order": "ferrimagnetic", "kind_of_order_is_decided_in_this_method": false}, "notes_on_the_results": {"notes": ["In 10²¹ V/m², Vzz comes out as +40.1 (asymmetry 0.00) at Pu1 and +16.0 (asymmetry 0.23) at Pu2. That isn't given as a value, since the f shell may be partly filled, and this calculation can't be relied on for which of its orbitals are filled.", "By Löwdin's projections, Ru1's d orbitals hold 7.34 electrons, and dxy + dx²−y² − (dxz + dyz)/2 − dz² is +0.16, with z along the axis of Vzz; Ru2's d orbitals hold 7.30 electrons, and dxy + dx²−y² − (dxz + dyz)/2 − dz² is −0.03, with z along the axis of Vzz. These counts move charge from anions to cations, so they compare only between sites with like neighbours, and to about 0.03 electron. A positive imbalance makes Vzz more positive, but uneven p orbitals, which aren't counted, often outweigh it.", "The remaining notes are on the crystal's structure and ground state.", "Its volume ends 6% larger and its cell's c ends 7% longer than in the measured structure from which it began, which is beyond the usual error.", "The magnetic order is undecided, since the lowest states are too close to rank with confidence."]}, "run_times": {"this_property": ["r²SCAN single point with electric field gradients, 2 runs (16 atoms, spin-polarised): 1.9 min (256 k-points) and 3.9 min (648 k-points) on 16 vCPUs (AMD EPYC).", "r²SCAN single point (16 atoms, 256 k-points, spin-polarised): 2.1 min on 16 vCPUs (AMD EPYC).", "Together these used 2.1 vCPU-hours."]}}